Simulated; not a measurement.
{"property": "binding of a point defect to a dislocation", "host": "AlAs", "host_structure": "zinc-blende", "dislocation": "30° Shockley partial", "burgers_vector": "1/6⟨112⟩, 2.32 Å long", "line": "⟨110⟩", "glide_plane": "{111}", "core": "As core", "form": "glide set, with its core atoms paired along the line", "defect": "C in place of As", "series": ["Substitutes for As, and its vacancy, at the 30° Shockley partial (As core) in AlAs, by defect", "C in place of As at the dislocations of AlAs, by dislocation"], "definition": "The defect's energy in the perfect crystal less that at its best place found at the core, each over the same cell without it, so that a positive value means attraction. The defect is defined by the atoms added and removed, and may take any shape. The main value has the Fermi level at the middle of each method's own gap, and on each side the charge that HSE06 makes stable there, among those found. The cores' own bands keep their filling.", "cell": "A periodic cell of 576 atoms, 16.1 Å long along the line, has two straight dislocations of opposite sign, joined by a ribbon of intrinsic stacking fault. Each lies 19 Å from the nearest other, and the cell was strained to cancel its mean stress, except along the line. The two cores are chemically unlike, and can carry opposite charges, which shifts each one's electrostatic potential. One dislocation takes the defect.", "method": "Plane-wave PAW DFT in our DFT code, at 0 K, with no vibrations or spin–orbit coupling. Every run has a cutoff of 330 eV (the middle of its fade, and below the program's default for many elements), with our DFT code's larger frozen core for As, and Gaussian smearing of 0.01 eV. r²SCAN relaxed the structures, at its own lattice. The values in HSE06 and a dielectric-dependent r²SCAN hybrid (12.1% exact exchange, which is 1/ε∞ in r²SCAN) are single points on those. Each supercell's energy follows our DFT code's search for lower electronic states, magnetic ones included. The reference is a perfect supercell of 576 atoms with the same length along the line. Forces are under 0.02 eV/Å, at the k-point (¼, ¼, ¼). Charged cells have Kumagai and Oba's correction, with r²SCAN's static permittivity (a mean of 10.3), and the two cells are aligned by the potential at the atoms farthest from the cores. A charge counts only where our own test finds its carriers bound to the defect, and not spread through the cell or along a core. A carrier that only a hybrid's own relaxation would trap is missed.", "search": "At the core the learned potential PET-MAD made 62 relaxations, from unlike sites and from random leaps. At each charge of the main search another learned potential relaxed 41 starts. DFT relaxed 20 structures: the lowest of those and some sites picked for their strain or bonding, and at other charges its own lowest and some with a bond opened. The perfect crystal was searched likewise, with 3 in DFT.", "known_errors": "This kind of calculation missed its small check against measurements. In Si, r²SCAN binds neutral O 44% and neutral B 90% more strongly than measured, and neutral Au 53% more weakly, though measurements average over sites. A weaker check of sites, mostly against images of nitride alloys, passed with 9 of 10: in eight cases in GaN, AlN and diamond (four from one experiment) r²SCAN puts the solute on the observed side of the core, as its size alone would, and in GaN it picks the dislocation that gathers more Al, but not the one that gathers more Mg. Binding energies in other hosts, and the charge levels, are unchecked. In 15 repeats, a cell with 1.8 times the atoms changed r²SCAN's binding by 0.025 eV (3%) on average, and by up to 0.08 eV (20%) for a charged dopant in GaAs. In 5, a longer line changed it by 0.016 eV (1%) on average. In 29 random cases, two searches from different seeds, one twice as wide and neither with exchanges of atoms, gave main values within 0.05 eV in 25. For a vacancy and an interstitial in SiC they differed by 0.6 and 0.7 eV (19 and 66%). In 6 cases the energy at some charge differed by over 0.1 eV, so the other charges and the levels are less sure. On 67 bindings in 14 semiconductors, r²SCAN in VASP differed by 0.024 eV (2%) on average, and at most by 0.18 eV (43%), for Cu in InP. That leaves out five in which VASP ended in another spin state, and those in which it gave no value. In 58 tests of r²SCAN, PBEsol and RPBE on small cells, these settings gave forces within 0.5% of those at 600 eV with the default cores.", "doubts": ["A charged defect's binding here includes the electrostatic potential of a charged line, which depends on the distance to the other core, and in a real crystal on its screening."], "charge": {"at_the_core": -1, "in_the_perfect_crystal": -1}, "binding_energy_eV": {"r²SCAN": 0.63, "HSE06": 0.63, "dielectric-dependent r²SCAN hybrid": 0.66}, "agreement": "All find attraction. They span 0.03 eV, or 5% of their mean size.", "by_charge": {"+1": {"r²SCAN at the core": "changes the other dislocation's bonds, probably by passing carriers to it", "r²SCAN in the perfect crystal": "leaves holes in a band"}, "0": {"r²SCAN at the core": "leaves holes in a band", "r²SCAN in the perfect crystal": "leaves holes in a band"}, "−1": {"r²SCAN at the core": "4 Al at 1.98–2.00 Å, 0.0 μB", "r²SCAN in the perfect crystal": "4 Al at 2.02 Å, 0.0 μB", "binding_eV": {"r²SCAN": 0.63, "HSE06": 0.63}}, "−2": {"r²SCAN at the core": "4 Al at 1.98–2.00 Å, 1.0 μB, but not stable while the clean core is neutral, so the core itself may hold these carriers", "r²SCAN in the perfect crystal": "not calculated"}, "−3": {"r²SCAN at the core": "4 Al at 1.97–2.00 Å, 0.0 μB, but not stable while the clean core is neutral, so the core itself may hold these carriers", "r²SCAN in the perfect crystal": "not calculated"}}, "charge_levels": {"about": "Transitions between the charges that count, in eV above the perfect crystal's valence edge, so with no shallow, hydrogen-like ones. HSE06 has only the charges that r²SCAN makes stable in or near its gap, at the core or in the crystal. The core's are given only within the window in which the clean core stays neutral, as judged by the clean array's bands and by opening a bond to trap two carriers.", "r²SCAN": {"crystal's_gap": 1.81, "in_the_perfect_crystal": "none found", "window": [0.69, 1.05], "at_the_core": "none found", "binding_eV_with_the_Fermi_level_at_the_window's_ends": [0.63, 0.63]}, "HSE06": {"crystal's_gap": 2.09, "in_the_perfect_crystal": "none found", "window": [0.68, 1.34], "at_the_core": "none found", "binding_eV_with_the_Fermi_level_at_the_window's_ends": [0.63, 0.63]}}, "by_place": {"about": "r²SCAN's binding at each unlike place that it relaxed, with the charge −1 there and in the perfect crystal.", "columns": ["x from the core's middle (Å)", "y", "the clean site's volume (% over the crystal's)", "nearest atoms", "binding (eV)"], "rows": [[1.0, -4.2, -5.0, "4 Al at 1.98–2.00 Å", 0.63], [3.2, -0.8, -4.3, "4 Al at 1.98–2.02 Å", 0.44], [-3.6, -0.7, -4.1, "4 Al at 1.98–2.02 Å", 0.42], [0.9, -4.0, -5.0, "4 Al at 2.01–2.04 Å", 0.05], [9.7, 9.1, 0.0, "4 Al at 2.01–2.02 Å", 0.0, "between the dislocations"], [-0.2, -1.0, 4.8, "3 Al + 1 As at 1.99–2.15 Å", -0.22], [-2.0, 2.5, 6.2, "4 Al at 2.04 Å", -0.26]]}, "structures_in_r²SCAN": {"about": "Of the main states. Atoms are given in Å from the guest, with z along the line, and at the core y normal to {111}. The crystal's nearest neighbours are 2.46 Å apart. A Löwdin charge depends on its basis, and suits only a comparison of the two places.", "clean_core": {"period_ang": 8.03, "in_8.03_ang_of_line": {"rings_of_3_4_5_or_7_atoms": {"5": 3}, "atoms_without_their_four_usual_neighbours": {"As bonded to 3 Al and 1 As": 2}}, "shortest_and_longest_bonds_ang": {"Al–As": [2.41, 2.55], "As–As": [2.53, 2.53]}, "least_and_greatest_bond_angle_deg": [91, 125]}, "at_the_core": {"ang_from_the_core's_middle": 4.3, "side": "the extra half-plane's (compressed)", "clean_site's_Voronoi_volume_percent_over_the_crystal's": -5.0, "clean_site's_neighbours": {"Al": 4}, "electron's_potential_energy_at_the_clean_site_over_the_far_atoms'_eV": -0.04, "nearest_atoms": "4 Al at 1.98–2.00 Å", "ang_off_its_site": 0.05, "host_atoms_that_moved_over_0.3_bonds": 0, "Lowdin_charge_e": -1.08, "moment_added_to_the_cell_muB": 0.0, "charge_correction_eV": 0.06, "atoms": ["C 0.00 0.00 0.00", "Al -1.01 0.70 -1.55", "Al 0.00 -1.98 0.01", "Al -0.97 0.69 1.61", "Al 1.85 0.75 -0.14", "As -1.12 3.17 1.29", "As -1.19 3.18 -1.23", "As 3.30 0.16 1.80", "As 1.09 -3.06 1.97", "As 1.09 -3.05 -1.98", "As -2.26 -3.07 0.13", "As -3.41 0.10 -1.74", "As -0.12 0.21 -3.91", "As 3.30 0.16 -2.12", "As -0.12 0.21 3.94", "As 2.20 3.28 -0.33", "As -3.36 0.11 2.16"]}, "in_the_perfect_crystal": {"nearest_atoms": "4 Al at 2.02 Å", "ang_off_its_site": 0.0, "host_atoms_that_moved_over_0.3_bonds": 0, "Lowdin_charge_e": -1.05, "moment_added_to_the_cell_muB": 0.0, "charge_correction_eV": 0.06, "atoms": ["C 0.00 0.00 0.00", "Al 0.00 -2.02 0.00", "Al 1.90 0.67 0.00", "Al -0.95 0.67 1.65", "Al -0.95 0.67 -1.65", "As 1.12 -3.19 1.94", "As -3.37 0.01 1.96", "As 1.12 -3.19 -1.94", "As -2.24 -3.19 0.00", "As -1.13 3.17 1.96", "As -3.37 0.01 -1.97", "As -1.13 3.17 -1.97", "As 3.39 0.01 1.94", "As 2.27 3.17 0.00", "As 3.38 0.01 -1.94", "As -0.02 0.01 3.91", "As -0.02 0.01 -3.92"]}}, "run_times": ["r²SCAN relaxation of the host alone in the dipole's cell, with a search for lower electronic states, in our DFT code (576 atoms): 28 s on one H100.", "a search of a defect's sites and shapes, with the learned potential PET-MAD, 2 runs (576 atoms): 189 to 243 s each on 16 vCPUs (AMD EPYC, Intel Xeon).", "r²SCAN relaxation of the defect in the dipole's cell, with a search for lower electronic states, in our DFT code, 20 runs (576 atoms): 28 to 134 s each on one H100.", "relaxations with a learned potential, and not DFT, 8 runs (576 atoms): 3 to 12 s each on one shared H100.", "r²SCAN relaxation of the host after the guest has left, in the dipole's cell, with a search for lower electronic states, in our DFT code (576 atoms): 44 s on one H100.", "HSE06 single point of the defect in the dipole's cell, with a search for lower electronic states, in our DFT code, 2 runs (576 atoms): 51 s each on one H100.", "HSE06 single point of the host alone in the dipole's cell, with a search for lower electronic states, in our DFT code (576 atoms): 48 s on one H100.", "r²SCAN relaxation of carriers that the clean core traps, in the dipole's cell, with a search for lower electronic states, in our DFT code, 2 runs (576 atoms): 32 to 42 s each on one H100.", "HSE06 single point of carriers that the clean core traps, in the dipole's cell, with a search for lower electronic states, in our DFT code (576 atoms): 60 s on one H100.", "dielectric-dependent r²SCAN hybrid single point of the defect in the dipole's cell, with a search for lower electronic states, in our DFT code (576 atoms): 69 s on one H100.", "dielectric-dependent r²SCAN hybrid single point of the host alone in the dipole's cell, with a search for lower electronic states, in our DFT code (576 atoms): 67 s on one H100.", "r²SCAN relaxation of the host alone in the perfect supercell, with a search for lower electronic states, in our DFT code (576 atoms): 24 s on one H100.", "r²SCAN relaxation of the defect in the perfect supercell, with a search for lower electronic states, in our DFT code, 3 runs (576 atoms): 28 to 49 s each on one H100.", "HSE06 single point of the defect in the perfect supercell, with a search for lower electronic states, in our DFT code (576 atoms): 48 s on one H100.", "HSE06 single point of the host alone in the perfect supercell, with a search for lower electronic states, in our DFT code (576 atoms): 50 s on one H100.", "dielectric-dependent r²SCAN hybrid single point of the defect in the perfect supercell, with a search for lower electronic states, in our DFT code (576 atoms): 70 s on one H100.", "dielectric-dependent r²SCAN hybrid single point of the host alone in the perfect supercell, with a search for lower electronic states, in our DFT code (576 atoms): 72 s on one H100."]}